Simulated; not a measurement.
{"series": "Guests on Pb's site in PbSe (Fm-3m)", "what_changes": "the guest", "about": "These values are gathered from the members' own records, and the series may have further members that aren't given here. A pair of members is compared in the methods that have both. The methods disagree on it if two put it in opposite orders, each by more than any stated margin, and it's otherwise too close to tell if one is within that margin. Signs are counted likewise. A percentage is null where the mean size is within the margin. Agreement between methods doesn't show that they're right.", "quantities": [{"quantity": "the donor level, at which it stops being positive, in eV below the conduction-band bottom", "methods_and_checks": ["Each member is one guest atom in a supercell at one k-point, corrected for the cell's size, and usually by a larger cell in r²SCAN, which in narrow gaps has four. With VASP its structures were searched for in PBEsol and relaxed in r²SCAN, with rVV10 where that is named. The hybrids HSE06 and DD-RSH-CAM, in our DFT code, start mainly from those and from each other's, and r²SCAN's levels are set against HSE06's band edges, so the three aren't independent. Spin–orbit coupling is left out. Where an element has several sites, members may be on different ones. A value that isn't settled is left out, and the members' own records have further doubts. On 104 measured levels r²SCAN was 14% of the gap off on average, which passed our mark. It missed on 3d metals on a site and in Ge. On 105 measured levels HSE06 was 13% of the gap off on average, which passed our mark. It missed on 3d metals on a site, on interstitials and in Ge. On 98 measured levels DD-RSH-CAM was 16% of the gap off on average, which passed our mark. It missed on 3d metals on a site, on interstitials, in Ge, on single acceptors, on interstitial hydrogen and on 3d metals. The tests of the method as it's run here weren't blind: the calculation, and our rules for which values count, were refined after results on those cases had been seen, though nothing was fitted to them. In earlier blind tests against measurement, all three passed our mark on hydrogen and missed it on single donors, and r²SCAN passed it on 3d metals and missed it on single acceptors. A level in the gap is never negative, so the tally of signs says nothing here."], "members": [{"member": "Li", "note": "None was found in each method."}, {"member": "Be", "note": "None was found in each method."}, {"member": "B", "note": "A hydrogen-like model gives it in each method.", "r²SCAN+rVV10": 0.0, "HSE06": 0.0, "DD-RSH-CAM": 0.0}, {"member": "Na", "note": "None was found in each method."}, {"member": "Mg", "note": "None was found in each method."}, {"member": "Al", "note": "A hydrogen-like model gives it in each method.", "r²SCAN+rVV10": 0.0, "HSE06": 0.0, "DD-RSH-CAM": 0.0}, {"member": "Si", "note": "It is (+2/0) in each method.", "r²SCAN+rVV10": 0.29, "HSE06": 0.21, "DD-RSH-CAM": 0.18}, {"member": "P", "note": "A hydrogen-like model gives it in each method.", "r²SCAN+rVV10": 0.0, "HSE06": 0.0, "DD-RSH-CAM": 0.0}, {"member": "K", "note": "None was found in each method."}, {"member": "Ca", "note": "None was found in each method."}, {"member": "V", "note": "None was found in DD-RSH-CAM.", "r²SCAN+rVV10": 0.5, "HSE06": 0.7}, {"member": "Mn", "note": "None was found in each method."}, {"member": "Fe", "note": "None was found in HSE06 and DD-RSH-CAM.", "r²SCAN+rVV10": 0.53}, {"member": "Co", "note": "None was found in each method."}, {"member": "Ni", "note": "None was found in HSE06 and DD-RSH-CAM. None is counted, though there may be one, in r²SCAN+rVV10."}, {"member": "Cu", "note": "None was found in each method."}, {"member": "Zn", "note": "None was found in each method."}, {"member": "Ga", "note": "It is (+1/−1) in each method.", "r²SCAN+rVV10": 0.29, "HSE06": 0.24, "DD-RSH-CAM": 0.18}, {"member": "Ge", "note": "None was found in each method."}, {"member": "As", "note": "A hydrogen-like model gives it in each method.", "r²SCAN+rVV10": 0.0, "HSE06": 0.0, "DD-RSH-CAM": 0.0}, {"member": "Sr", "note": "None was found in each method."}, {"member": "Y", "note": "A hydrogen-like model gives it in each method.", "r²SCAN+rVV10": 0.0, "HSE06": 0.0, "DD-RSH-CAM": 0.0}, {"member": "Zr", "note": "A hydrogen-like model gives it in each method.", "r²SCAN+rVV10": 0.0, "HSE06": 0.0, "DD-RSH-CAM": 0.0}, {"member": "Nb", "note": "None is counted, though there may be one, in r²SCAN+rVV10. It isn't settled in HSE06 and DD-RSH-CAM."}, {"member": "Ru", "r²SCAN+rVV10": 0.22, "HSE06": 0.31, "DD-RSH-CAM": 0.26}, {"member": "Ag", "note": "None was found in each method."}, {"member": "Cd", "note": "None was found in each method."}, {"member": "In", "note": "It is (+1/−1) in each method.", "r²SCAN+rVV10": 0.15, "HSE06": 0.16, "DD-RSH-CAM": 0.08}, {"member": "Sn", "note": "None was found in each method."}, {"member": "Sb", "note": "A hydrogen-like model gives it in each method.", "r²SCAN+rVV10": 0.0, "HSE06": 0.0, "DD-RSH-CAM": 0.0}, {"member": "Ba", "note": "None was found in each method."}, {"member": "La", "note": "A hydrogen-like model gives it in each method.", "r²SCAN+rVV10": 0.0, "HSE06": 0.0, "DD-RSH-CAM": 0.0}, {"member": "Gd", "note": "A hydrogen-like model gives it in each method. Its 4f electrons are held in the core.", "r²SCAN+rVV10": 0.0, "HSE06": 0.0, "DD-RSH-CAM": 0.0}, {"member": "Er", "note": "A hydrogen-like model gives it in each method. Its 4f electrons are held in the core.", "r²SCAN+rVV10": 0.0, "HSE06": 0.0, "DD-RSH-CAM": 0.0}, {"member": "Hf", "note": "A hydrogen-like model gives it in each method.", "r²SCAN+rVV10": 0.0, "HSE06": 0.0, "DD-RSH-CAM": 0.0}, {"member": "Ta", "note": "A hydrogen-like model gives it in each method.", "r²SCAN+rVV10": 0.0, "HSE06": 0.0, "DD-RSH-CAM": 0.0}, {"member": "Ir", "note": "A hydrogen-like model gives it in each method.", "r²SCAN+rVV10": 0.0, "HSE06": 0.0, "DD-RSH-CAM": 0.0}, {"member": "Pt", "note": "It is (+2/0) in r²SCAN+rVV10 and HSE06. None is counted, though there may be one, in DD-RSH-CAM.", "r²SCAN+rVV10": 0.52, "HSE06": 0.58}, {"member": "Au", "note": "None was found in each method."}, {"member": "Bi", "note": "A hydrogen-like model gives it in each method.", "r²SCAN+rVV10": 0.0, "HSE06": 0.0, "DD-RSH-CAM": 0.0}], "agreement": {"margin": 0.05, "all methods": {"on_each_member's_sign": {"agree": 6, "disagree": 0, "too_close_to_tell": 14}, "on_each_pair's_order": {"agree": 94, "disagree": 2, "too_close_to_tell": 94}}, "HSE06 against r²SCAN+rVV10": {"on_each_member's_sign": {"agree": 6, "disagree": 0, "too_close_to_tell": 14}, "on_each_pair's_order": {"agree": 94, "disagree": 2, "too_close_to_tell": 94}, "mean_difference": 0.0115, "mean_absolute_difference_as_percent_of_the_mean_size": 24.9, "mean_absolute_difference_in_changes_between_members_as_percent_of_their_mean_size": 28.8}, "DD-RSH-CAM against r²SCAN+rVV10": {"on_each_member's_sign": {"agree": 4, "disagree": 0, "too_close_to_tell": 14}, "on_each_pair's_order": {"agree": 59, "disagree": 2, "too_close_to_tell": 92}, "mean_difference": -0.0139, "mean_absolute_difference_as_percent_of_the_mean_size": 34.7, "mean_absolute_difference_in_changes_between_members_as_percent_of_their_mean_size": 37.1}}}, {"quantity": "the acceptor level, at which it turns negative, in eV above the valence-band top", "methods_and_checks": ["Each member is one guest atom in a supercell at one k-point, corrected for the cell's size, and usually by a larger cell in r²SCAN, which in narrow gaps has four. With VASP its structures were searched for in PBEsol and relaxed in r²SCAN, with rVV10 where that is named. The hybrids HSE06 and DD-RSH-CAM, in our DFT code, start mainly from those and from each other's, and r²SCAN's levels are set against HSE06's band edges, so the three aren't independent. Spin–orbit coupling is left out. Where an element has several sites, members may be on different ones. A value that isn't settled is left out, and the members' own records have further doubts. On 104 measured levels r²SCAN was 14% of the gap off on average, which passed our mark. It missed on 3d metals on a site and in Ge. On 105 measured levels HSE06 was 13% of the gap off on average, which passed our mark. It missed on 3d metals on a site, on interstitials and in Ge. On 98 measured levels DD-RSH-CAM was 16% of the gap off on average, which passed our mark. It missed on 3d metals on a site, on interstitials, in Ge, on single acceptors, on interstitial hydrogen and on 3d metals. The tests of the method as it's run here weren't blind: the calculation, and our rules for which values count, were refined after results on those cases had been seen, though nothing was fitted to them. In earlier blind tests against measurement, all three passed our mark on hydrogen and missed it on single donors, and r²SCAN passed it on 3d metals and missed it on single acceptors. A level in the gap is never negative, so the tally of signs says nothing here."], "members": [{"member": "Li", "note": "A hydrogen-like model gives it in each method.", "r²SCAN+rVV10": 0.0, "HSE06": 0.0, "DD-RSH-CAM": 0.0}, {"member": "Be", "note": "None was found in each method."}, {"member": "B", "note": "None was found in each method."}, {"member": "C", "note": "None is counted, though there may be one, in each method."}, {"member": "Na", "note": "A hydrogen-like model gives it in each method.", "r²SCAN+rVV10": 0.0, "HSE06": 0.0, "DD-RSH-CAM": 0.0}, {"member": "Mg", "note": "None was found in each method."}, {"member": "Al", "note": "None was found in each method."}, {"member": "Si", "note": "None was found in each method."}, {"member": "P", "note": "None was found in each method."}, {"member": "K", "note": "A hydrogen-like model gives it in each method.", "r²SCAN+rVV10": 0.0, "HSE06": 0.0, "DD-RSH-CAM": 0.0}, {"member": "Ca", "note": "None was found in each method."}, {"member": "V", "note": "None was found in each method."}, {"member": "Mn", "note": "None was found in each method."}, {"member": "Fe", "note": "None was found in each method."}, {"member": "Co", "note": "None was found in HSE06 and DD-RSH-CAM.", "r²SCAN+rVV10": 0.66}, {"member": "Ni", "note": "None was found in DD-RSH-CAM.", "r²SCAN+rVV10": 0.56, "HSE06": 0.57}, {"member": "Cu", "note": "A hydrogen-like model gives it in each method.", "r²SCAN+rVV10": 0.0, "HSE06": 0.0, "DD-RSH-CAM": 0.0}, {"member": "Zn", "note": "None was found in each method."}, {"member": "Ga", "note": "It is (+1/−1) in each method.", "r²SCAN+rVV10": 0.43, "HSE06": 0.48, "DD-RSH-CAM": 0.36}, {"member": "Ge", "note": "None was found in each method."}, {"member": "As", "note": "None was found in each method."}, {"member": "Sr", "note": "None was found in each method."}, {"member": "Y", "note": "None is counted, though there may be one, in each method."}, {"member": "Zr", "note": "None is counted, though there may be one, in each method."}, {"member": "Nb", "note": "None is counted, though there may be one, in each method."}, {"member": "Mo", "note": "None is counted, though there may be one, in each method."}, {"member": "Ru", "note": "None was found in each method."}, {"member": "Ag", "note": "A hydrogen-like model gives it in each method.", "r²SCAN+rVV10": 0.0, "HSE06": 0.0, "DD-RSH-CAM": 0.0}, {"member": "Cd", "note": "None was found in each method."}, {"member": "In", "note": "It is (+1/−1) in each method.", "r²SCAN+rVV10": 0.57, "HSE06": 0.56, "DD-RSH-CAM": 0.46}, {"member": "Sn", "note": "None was found in each method."}, {"member": "Sb", "note": "None is counted, though there may be one, in each method."}, {"member": "Ba", "note": "None was found in each method."}, {"member": "La", "note": "None is counted, though there may be one, in each method."}, {"member": "Ce", "note": "None is counted, though there may be one, in each method."}, {"member": "Gd", "note": "None is counted, though there may be one, in each method. Its 4f electrons are held in the core."}, {"member": "Er", "note": "None is counted, though there may be one, in each method. Its 4f electrons are held in the core."}, {"member": "Hf", "note": "None is counted, though there may be one, in each method."}, {"member": "Ta", "note": "None is counted, though there may be one, in each method."}, {"member": "W", "note": "None is counted, though there may be one, in each method."}, {"member": "Ir", "note": "None was found in each method."}, {"member": "Pt", "note": "None is counted, though there may be one, in each method."}, {"member": "Au", "note": "A hydrogen-like model gives it in each method.", "r²SCAN+rVV10": 0.0, "HSE06": 0.0, "DD-RSH-CAM": 0.0}, {"member": "Bi", "note": "None is counted, though there may be one, in each method."}], "agreement": {"margin": 0.05, "all methods": {"on_each_member's_sign": {"agree": 3, "disagree": 0, "too_close_to_tell": 6}, "on_each_pair's_order": {"agree": 20, "disagree": 0, "too_close_to_tell": 16}}, "HSE06 against r²SCAN+rVV10": {"on_each_member's_sign": {"agree": 3, "disagree": 0, "too_close_to_tell": 6}, "on_each_pair's_order": {"agree": 20, "disagree": 0, "too_close_to_tell": 16}, "mean_difference": 0.00556, "mean_absolute_difference_as_percent_of_the_mean_size": 4.5, "mean_absolute_difference_in_changes_between_members_as_percent_of_their_mean_size": 5.6}, "DD-RSH-CAM against r²SCAN+rVV10": {"on_each_member's_sign": {"agree": 2, "disagree": 0, "too_close_to_tell": 6}, "on_each_pair's_order": {"agree": 13, "disagree": 0, "too_close_to_tell": 15}, "mean_difference": -0.0225, "mean_absolute_difference_as_percent_of_the_mean_size": 18.0, "mean_absolute_difference_in_changes_between_members_as_percent_of_their_mean_size": 18.2}}}, {"quantity": "formation energy from the elements at 0 K, with the Fermi level in mid-gap, in eV", "methods_and_checks": ["The guest comes from its element at 0 K, and any atom that it replaces returns to its own, so no compound limits their chemical potentials. The Fermi level is in the middle of HSE06's gap, and each method has its own lowest charge there. The elements have r²SCAN's structures and magnetic orders in each method, but for weak moments and moves worth under 0.05 eV, and any change that r²SCAN found in a larger supercell is added in each. Unless it's noted otherwise, the r²SCAN and rev-vdW-DF2 values are VASP's, shifted by our DFT code's difference from it on single points in r²SCAN. The HSE06 value comes from the same code and supercells as its levels, with no dispersion forces. The rev-vdW-DF2 value comes from single points in VASP on r²SCAN's structures and spins, at each charge within 0.5 eV of the lowest in r²SCAN. HSE06's and rev-vdW-DF2's formation energies haven't been checked against measurements."], "members": [{"member": "Li", "r²SCAN+rVV10": -0.88, "HSE06": -0.95, "rev-vdW-DF2": -0.91}, {"member": "Be", "r²SCAN+rVV10": 0.67, "HSE06": 0.39, "rev-vdW-DF2": 0.67}, {"member": "B", "r²SCAN+rVV10": 2.44, "HSE06": 2.09, "rev-vdW-DF2": 2.42}, {"member": "C", "r²SCAN+rVV10": 5.49, "HSE06": 5.15, "rev-vdW-DF2": 5.28}, {"member": "Na", "r²SCAN+rVV10": -1.13, "HSE06": -1.12, "rev-vdW-DF2": -1.0}, {"member": "Mg", "r²SCAN+rVV10": -1.21, "HSE06": -1.27, "rev-vdW-DF2": -1.2}, {"member": "Al", "r²SCAN+rVV10": 0.03, "HSE06": -0.27, "rev-vdW-DF2": 0.03}, {"member": "Si", "note": "The charge in mid-gap is +2 in r²SCAN+rVV10, +2 in HSE06, 0 in rev-vdW-DF2.", "r²SCAN+rVV10": 1.77, "HSE06": 1.39, "rev-vdW-DF2": 1.55}, {"member": "P", "r²SCAN+rVV10": 2.26, "HSE06": 2.02, "rev-vdW-DF2": 2.02}, {"member": "K", "r²SCAN+rVV10": -1.31, "HSE06": -1.16, "rev-vdW-DF2": -1.21}, {"member": "Ca", "r²SCAN+rVV10": -3.19, "HSE06": -3.13, "rev-vdW-DF2": -2.98}, {"member": "V", "note": "The charge in mid-gap is 0 in r²SCAN+rVV10, 0 in HSE06, +1 in rev-vdW-DF2. HSE06's value rests on elemental V, and a hybrid is poorly suited to a metal with partly filled d bands.", "r²SCAN+rVV10": 0.03, "HSE06": -1.06, "rev-vdW-DF2": 0.71}, {"member": "Mn", "note": "HSE06's value rests on elemental Mn, and a hybrid is poorly suited to a magnetic metal.", "r²SCAN+rVV10": -0.17, "HSE06": -1.07, "rev-vdW-DF2": 0.56}, {"member": "Fe", "note": "HSE06's value rests on elemental Fe, and a hybrid is poorly suited to a magnetic metal.", "r²SCAN+rVV10": 1.59, "HSE06": 0.44, "rev-vdW-DF2": 1.94}, {"member": "Co", "note": "HSE06's value rests on elemental Co, and a hybrid is poorly suited to a magnetic metal.", "r²SCAN+rVV10": 1.79, "HSE06": 0.51, "rev-vdW-DF2": 2.29}, {"member": "Ni", "note": "The charge in mid-gap is 0 in r²SCAN+rVV10, 0 in HSE06, −1 in rev-vdW-DF2. HSE06's value rests on elemental Ni, and a hybrid is poorly suited to a magnetic metal.", "r²SCAN+rVV10": 1.79, "HSE06": 0.79, "rev-vdW-DF2": 2.03}, {"member": "Cu", "r²SCAN+rVV10": 1.46, "HSE06": 0.92, "rev-vdW-DF2": 1.35}, {"member": "Zn", "r²SCAN+rVV10": 0.64, "HSE06": 0.32, "rev-vdW-DF2": 0.62}, {"member": "Ga", "note": "The charge in mid-gap is +1 in r²SCAN+rVV10, +1 in HSE06, −1 in rev-vdW-DF2.", "r²SCAN+rVV10": 0.86, "HSE06": 0.54, "rev-vdW-DF2": 0.58}, {"member": "Ge", "r²SCAN+rVV10": 1.24, "HSE06": 1.03, "rev-vdW-DF2": 0.81}, {"member": "As", "r²SCAN+rVV10": 1.81, "HSE06": 1.6, "rev-vdW-DF2": 1.53}, {"member": "Sr", "r²SCAN+rVV10": -3.33, "HSE06": -3.24, "rev-vdW-DF2": -3.07}, {"member": "Y", "note": "HSE06's value rests on elemental Y, and a hybrid is poorly suited to a metal with partly filled d bands.", "r²SCAN+rVV10": -3.79, "HSE06": -3.91, "rev-vdW-DF2": -3.42}, {"member": "Zr", "note": "HSE06's value rests on elemental Zr, and a hybrid is poorly suited to a metal with partly filled d bands.", "r²SCAN+rVV10": -2.34, "HSE06": -2.52, "rev-vdW-DF2": -2.09}, {"member": "Nb", "note": "The charge in mid-gap is +3 in r²SCAN+rVV10, +2 in HSE06, +3 in rev-vdW-DF2. HSE06's value rests on elemental Nb, and a hybrid is poorly suited to a metal with partly filled d bands.", "r²SCAN+rVV10": 0.2, "HSE06": 0.02, "rev-vdW-DF2": 0.2}, {"member": "Mo", "r²SCAN+rVV10": 1.47, "rev-vdW-DF2": 1.91}, {"member": "Ru", "note": "HSE06's value rests on elemental Ru, and a hybrid is poorly suited to a metal with partly filled d bands.", "r²SCAN+rVV10": 2.78, "HSE06": 2.04, "rev-vdW-DF2": 2.75}, {"member": "Rh", "note": "HSE06 isn't given the part of the larger supercell's change that it has already gained.", "r²SCAN+rVV10": 2.08, "rev-vdW-DF2": 1.91}, {"member": "Ag", "r²SCAN+rVV10": 1.16, "HSE06": 0.86, "rev-vdW-DF2": 1.08}, {"member": "Cd", "r²SCAN+rVV10": 0.18, "HSE06": 0.1, "rev-vdW-DF2": 0.22}, {"member": "In", "r²SCAN+rVV10": 0.29, "HSE06": 0.26, "rev-vdW-DF2": 0.38}, {"member": "Sn", "r²SCAN+rVV10": 0.5, "HSE06": 0.43, "rev-vdW-DF2": 0.19}, {"member": "Sb", "r²SCAN+rVV10": 1.12, "HSE06": 0.96, "rev-vdW-DF2": 0.89}, {"member": "Ba", "r²SCAN+rVV10": -3.27, "HSE06": -3.15, "rev-vdW-DF2": -2.99}, {"member": "La", "note": "HSE06's value rests on elemental La, and a hybrid is poorly suited to a metal with partly filled d bands.", "r²SCAN+rVV10": -4.04, "HSE06": -4.11, "rev-vdW-DF2": -3.62}, {"member": "Ce", "r²SCAN+rVV10": -3.81, "rev-vdW-DF2": -3.07}, {"member": "Gd", "note": "The 4f electrons of Gd are held in the core, in the metal too, which may move all these values alike by some tenths of an eV. Its 4f electrons are held in the core.", "r²SCAN+rVV10": -3.76, "HSE06": -3.88, "rev-vdW-DF2": -3.34}, {"member": "Er", "note": "The 4f electrons of Er are held in the core, in the metal too, which may move all these values alike by some tenths of an eV. Its 4f electrons are held in the core.", "r²SCAN+rVV10": -3.62, "HSE06": -3.75, "rev-vdW-DF2": -3.24}, {"member": "Hf", "note": "HSE06's value rests on elemental Hf, and a hybrid is poorly suited to a metal with partly filled d bands.", "r²SCAN+rVV10": -2.15, "HSE06": -2.41, "rev-vdW-DF2": -1.93}, {"member": "Ta", "note": "HSE06's value rests on elemental Ta, and a hybrid is poorly suited to a metal with partly filled d bands.", "r²SCAN+rVV10": 0.21, "HSE06": -0.1, "rev-vdW-DF2": 0.22}, {"member": "W", "note": "The charge in mid-gap is +2 in r²SCAN+rVV10, +4 in rev-vdW-DF2.", "r²SCAN+rVV10": 2.68, "rev-vdW-DF2": 2.52}, {"member": "Ir", "note": "HSE06's value rests on elemental Ir, and a hybrid is poorly suited to a metal with partly filled d bands.", "r²SCAN+rVV10": 2.65, "HSE06": 1.95, "rev-vdW-DF2": 2.46}, {"member": "Pt", "note": "HSE06's value rests on elemental Pt, and a hybrid is poorly suited to a metal with partly filled d bands.", "r²SCAN+rVV10": 2.35, "HSE06": 1.73, "rev-vdW-DF2": 2.15}, {"member": "Au", "r²SCAN+rVV10": 1.8, "HSE06": 1.49, "rev-vdW-DF2": 1.72}, {"member": "Bi", "r²SCAN+rVV10": 0.59, "HSE06": 0.55, "rev-vdW-DF2": 0.44}], "agreement": {"margin": 0.1, "all methods": {"on_each_member's_sign": {"agree": 39, "disagree": 2, "too_close_to_tell": 4}, "on_each_pair's_order": {"agree": 864, "disagree": 56, "too_close_to_tell": 70}}, "rev-vdW-DF2 against r²SCAN+rVV10": {"on_each_member's_sign": {"agree": 42, "disagree": 1, "too_close_to_tell": 2}, "on_each_pair's_order": {"agree": 904, "disagree": 26, "too_close_to_tell": 60}, "mean_difference": 0.0762, "mean_absolute_difference_as_percent_of_the_mean_size": 12.6, "mean_absolute_difference_in_changes_between_members_as_percent_of_their_mean_size": 13.1}, "HSE06 against r²SCAN+rVV10": {"on_each_member's_sign": {"agree": 36, "disagree": 0, "too_close_to_tell": 5}, "on_each_pair's_order": {"agree": 749, "disagree": 17, "too_close_to_tell": 54}, "mean_difference": -0.318, "mean_absolute_difference_as_percent_of_the_mean_size": 19.3, "mean_absolute_difference_in_changes_between_members_as_percent_of_their_mean_size": 15.2}}}, {"quantity": "its charge with the Fermi level in mid-gap", "methods_and_checks": ["Each member is one guest atom in a supercell at one k-point, corrected for the cell's size, and usually by a larger cell in r²SCAN, which in narrow gaps has four. With VASP its structures were searched for in PBEsol and relaxed in r²SCAN, with rVV10 where that is named. The hybrids HSE06 and DD-RSH-CAM, in our DFT code, start mainly from those and from each other's, and r²SCAN's levels are set against HSE06's band edges, so the three aren't independent. Spin–orbit coupling is left out. Where an element has several sites, members may be on different ones. A value that isn't settled is left out, and the members' own records have further doubts. On 104 measured levels r²SCAN was 14% of the gap off on average, which passed our mark. It missed on 3d metals on a site and in Ge. On 105 measured levels HSE06 was 13% of the gap off on average, which passed our mark. It missed on 3d metals on a site, on interstitials and in Ge. On 98 measured levels DD-RSH-CAM was 16% of the gap off on average, which passed our mark. It missed on 3d metals on a site, on interstitials, in Ge, on single acceptors, on interstitial hydrogen and on 3d metals. The tests of the method as it's run here weren't blind: the calculation, and our rules for which values count, were refined after results on those cases had been seen, though nothing was fitted to them. In earlier blind tests against measurement, all three passed our mark on hydrogen and missed it on single donors, and r²SCAN passed it on 3d metals and missed it on single acceptors. In the tallies, a charge of 0 or two equal charges count as too close to tell."], "members": [{"member": "Li", "r²SCAN+rVV10": -1.0, "HSE06": -1.0, "DD-RSH-CAM": -1.0}, {"member": "Be", "r²SCAN+rVV10": 0.0, "HSE06": 0.0, "DD-RSH-CAM": 0.0}, {"member": "B", "r²SCAN+rVV10": 1.0, "HSE06": 1.0, "DD-RSH-CAM": 1.0}, {"member": "C", "r²SCAN+rVV10": 2.0, "HSE06": 2.0, "DD-RSH-CAM": 2.0}, {"member": "Na", "r²SCAN+rVV10": -1.0, "HSE06": -1.0, "DD-RSH-CAM": -1.0}, {"member": "Mg", "r²SCAN+rVV10": 0.0, "HSE06": 0.0, "DD-RSH-CAM": 0.0}, {"member": "Al", "r²SCAN+rVV10": 1.0, "HSE06": 1.0, "DD-RSH-CAM": 1.0}, {"member": "Si", "r²SCAN+rVV10": 2.0, "HSE06": 2.0, "DD-RSH-CAM": 2.0}, {"member": "P", "r²SCAN+rVV10": 1.0, "HSE06": 1.0, "DD-RSH-CAM": 1.0}, {"member": "K", "r²SCAN+rVV10": -1.0, "HSE06": -1.0, "DD-RSH-CAM": -1.0}, {"member": "Ca", "r²SCAN+rVV10": 0.0, "HSE06": 0.0, "DD-RSH-CAM": 0.0}, {"member": "V", "r²SCAN+rVV10": 0.0, "HSE06": 0.0, "DD-RSH-CAM": 0.0}, {"member": "Mn", "r²SCAN+rVV10": 0.0, "HSE06": 0.0, "DD-RSH-CAM": 0.0}, {"member": "Fe", "r²SCAN+rVV10": 0.0, "HSE06": 0.0, "DD-RSH-CAM": 0.0}, {"member": "Co", "r²SCAN+rVV10": 0.0, "HSE06": 0.0, "DD-RSH-CAM": 0.0}, {"member": "Ni", "r²SCAN+rVV10": 0.0, "HSE06": 0.0, "DD-RSH-CAM": 0.0}, {"member": "Cu", "r²SCAN+rVV10": -1.0, "HSE06": -1.0, "DD-RSH-CAM": -1.0}, {"member": "Zn", "r²SCAN+rVV10": 0.0, "HSE06": 0.0, "DD-RSH-CAM": 0.0}, {"member": "Ga", "r²SCAN+rVV10": 1.0, "HSE06": 1.0, "DD-RSH-CAM": 1.0}, {"member": "Ge", "r²SCAN+rVV10": 0.0, "HSE06": 0.0, "DD-RSH-CAM": 0.0}, {"member": "As", "r²SCAN+rVV10": 1.0, "HSE06": 1.0, "DD-RSH-CAM": 1.0}, {"member": "Sr", "r²SCAN+rVV10": 0.0, "HSE06": 0.0, "DD-RSH-CAM": 0.0}, {"member": "Y", "r²SCAN+rVV10": 1.0, "HSE06": 1.0, "DD-RSH-CAM": 1.0}, {"member": "Zr", "r²SCAN+rVV10": 2.0, "HSE06": 2.0, "DD-RSH-CAM": 2.0}, {"member": "Nb", "r²SCAN+rVV10": 3.0, "HSE06": 2.0, "DD-RSH-CAM": 2.0}, {"member": "Mo", "r²SCAN+rVV10": 1.0}, {"member": "Ru", "r²SCAN+rVV10": 1.0, "HSE06": 1.0, "DD-RSH-CAM": 1.0}, {"member": "Rh", "note": "HSE06 isn't given the part of the larger supercell's change that it has already gained.", "r²SCAN+rVV10": 1.0}, {"member": "Ag", "r²SCAN+rVV10": -1.0, "HSE06": -1.0, "DD-RSH-CAM": -1.0}, {"member": "Cd", "r²SCAN+rVV10": 0.0, "HSE06": 0.0, "DD-RSH-CAM": 0.0}, {"member": "In", "r²SCAN+rVV10": 1.0, "HSE06": 1.0, "DD-RSH-CAM": 1.0}, {"member": "Sn", "r²SCAN+rVV10": 0.0, "HSE06": 0.0, "DD-RSH-CAM": 0.0}, {"member": "Sb", "r²SCAN+rVV10": 1.0, "HSE06": 1.0, "DD-RSH-CAM": 1.0}, {"member": "Ba", "r²SCAN+rVV10": 0.0, "HSE06": 0.0, "DD-RSH-CAM": 0.0}, {"member": "La", "r²SCAN+rVV10": 1.0, "HSE06": 1.0, "DD-RSH-CAM": 1.0}, {"member": "Ce", "r²SCAN+rVV10": 1.0}, {"member": "Gd", "note": "Its 4f electrons are held in the core.", "r²SCAN+rVV10": 1.0, "HSE06": 1.0, "DD-RSH-CAM": 1.0}, {"member": "Er", "note": "Its 4f electrons are held in the core.", "r²SCAN+rVV10": 1.0, "HSE06": 1.0, "DD-RSH-CAM": 1.0}, {"member": "Hf", "r²SCAN+rVV10": 2.0, "HSE06": 2.0, "DD-RSH-CAM": 2.0}, {"member": "Ta", "r²SCAN+rVV10": 3.0, "HSE06": 3.0, "DD-RSH-CAM": 3.0}, {"member": "W", "r²SCAN+rVV10": 2.0}, {"member": "Ir", "r²SCAN+rVV10": 1.0, "HSE06": 1.0, "DD-RSH-CAM": 1.0}, {"member": "Pt", "r²SCAN+rVV10": 0.0, "HSE06": 0.0, "DD-RSH-CAM": 0.0}, {"member": "Au", "r²SCAN+rVV10": -1.0, "HSE06": -1.0, "DD-RSH-CAM": -1.0}, {"member": "Bi", "r²SCAN+rVV10": 1.0, "HSE06": 1.0, "DD-RSH-CAM": 1.0}], "agreement": {"all methods": {"on_each_member's_sign": {"agree": 26, "disagree": 0, "too_close_to_tell": 15}, "on_each_pair's_order": {"agree": 598, "disagree": 0, "too_close_to_tell": 222}}, "HSE06 against r²SCAN+rVV10": {"on_each_member's_sign": {"agree": 26, "disagree": 0, "too_close_to_tell": 15}, "on_each_pair's_order": {"agree": 598, "disagree": 0, "too_close_to_tell": 222}, "mean_difference": -0.0244, "mean_absolute_difference_as_percent_of_the_mean_size": 2.9, "mean_absolute_difference_in_changes_between_members_as_percent_of_their_mean_size": 4.4}, "DD-RSH-CAM against r²SCAN+rVV10": {"on_each_member's_sign": {"agree": 26, "disagree": 0, "too_close_to_tell": 15}, "on_each_pair's_order": {"agree": 598, "disagree": 0, "too_close_to_tell": 222}, "mean_difference": -0.0244, "mean_absolute_difference_as_percent_of_the_mean_size": 2.9, "mean_absolute_difference_in_changes_between_members_as_percent_of_their_mean_size": 4.4}}}, {"quantity": "the distance from the guest to its nearest atom at that charge, in Å", "methods_and_checks": ["It is VASP's, in the first supercell, after a search in PBEsol, and wasn't checked against measurement. Each functional relaxes from the last one's structure, and stops once it's predicted to gain under 8 meV more (16 in r²SCAN, after its first step), so distances may be a few hundredths of an Å off its own minimum, or still the last one's."], "members": [{"member": "Li", "r²SCAN+rVV10": 2.93}, {"member": "Be", "r²SCAN+rVV10": 2.17}, {"member": "B", "r²SCAN+rVV10": 1.96}, {"member": "C", "r²SCAN+rVV10": 1.86}, {"member": "Na", "r²SCAN+rVV10": 3.04}, {"member": "Mg", "r²SCAN+rVV10": 2.81}, {"member": "Al", "r²SCAN+rVV10": 2.42}, {"member": "Si", "r²SCAN+rVV10": 2.28}, {"member": "P", "r²SCAN+rVV10": 2.33}, {"member": "K", "r²SCAN+rVV10": 3.15}, {"member": "Ca", "r²SCAN+rVV10": 3.0}, {"member": "V", "r²SCAN+rVV10": 2.74}, {"member": "Mn", "r²SCAN+rVV10": 2.69}, {"member": "Fe", "r²SCAN+rVV10": 2.56}, {"member": "Co", "r²SCAN+rVV10": 2.48}, {"member": "Ni", "r²SCAN+rVV10": 2.49}, {"member": "Cu", "r²SCAN+rVV10": 2.38}, {"member": "Zn", "r²SCAN+rVV10": 2.5}, {"member": "Ga", "r²SCAN+rVV10": 2.43}, {"member": "Ge", "r²SCAN+rVV10": 2.62}, {"member": "As", "r²SCAN+rVV10": 2.47}, {"member": "Sr", "r²SCAN+rVV10": 3.09}, {"member": "Y", "r²SCAN+rVV10": 2.88}, {"member": "Zr", "r²SCAN+rVV10": 2.71}, {"member": "Nb", "r²SCAN+rVV10": 2.62}, {"member": "Mo", "r²SCAN+rVV10": 2.69}, {"member": "Ru", "r²SCAN+rVV10": 2.57}, {"member": "Rh", "note": "HSE06 isn't given the part of the larger supercell's change that it has already gained.", "r²SCAN+rVV10": 2.54}, {"member": "Ag", "r²SCAN+rVV10": 2.83}, {"member": "Cd", "r²SCAN+rVV10": 2.88}, {"member": "In", "r²SCAN+rVV10": 2.8}, {"member": "Sn", "r²SCAN+rVV10": 3.0}, {"member": "Sb", "r²SCAN+rVV10": 2.71}, {"member": "Ba", "r²SCAN+rVV10": 3.17}, {"member": "La", "r²SCAN+rVV10": 3.01}, {"member": "Ce", "r²SCAN+rVV10": 2.98}, {"member": "Gd", "note": "Its 4f electrons are held in the core.", "r²SCAN+rVV10": 2.9}, {"member": "Er", "note": "Its 4f electrons are held in the core.", "r²SCAN+rVV10": 2.86}, {"member": "Hf", "r²SCAN+rVV10": 2.68}, {"member": "Ta", "r²SCAN+rVV10": 2.58}, {"member": "W", "r²SCAN+rVV10": 2.61}, {"member": "Ir", "r²SCAN+rVV10": 2.56}, {"member": "Pt", "r²SCAN+rVV10": 2.54}, {"member": "Au", "r²SCAN+rVV10": 2.45}, {"member": "Bi", "r²SCAN+rVV10": 2.95}]}]}